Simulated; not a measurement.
{"formula": "Ag2MoO5", "space_group": "C2/c", "property": "magnetic ground state among collinear orders", "method": {"name": "r²SCAN", "program": "dft", "known_error": "On insulators without a U in our tests, it told rightly whether a magnet has a net moment or is an antiferromagnet in 124 of 135, missed measured ordered moments by 0.4 μB on average, and gave an order to 9 of 22 that really have none. Its competing phases and elements may have used any of our builds. Put on one zero, their energies agreed within 0.13 meV per atom in nine of ten, but about one magnetic run in fifty ended in another state."}, "notes": ["The moments are spins alone, and a site's is that within a sphere whose radius is about 0.4 of its atom's shortest bond.", "A label such as Ag1 counts that element's sites, in the structure's order.", "Where the moments lie on non-metals, the gap in r²SCAN can be far narrower than a hybrid functional's."], "caution": "Some of these results are doubtful; see the notes after them.", "structure": {"cell": {"a": 14.33, "b": 7.657, "c": 10.264, "beta": 119.39}, "sites": [["Ag", "8f", 0.0379, 0.2105, 0.4875], ["Ag", "8f", 0.1309, 0.0749, 0.8263], ["Mo", "8f", 0.1708, 0.4498, 0.3023], ["O", "8f", 0.0096, 0.0512, 0.8808], ["O", "8f", 0.0712, 0.5677, 0.1496], ["O", "8f", 0.1141, 0.2723, 0.3498], ["O", "8f", 0.2308, 0.1372, 0.7377], ["O", "8f", 0.236, 0.4135, 0.9595]], "relaxed_in": "r²SCAN", "starting_structure": "a calculated one from the Alexandria database"}, "values": {"magnetic_order": "antiferromagnetic", "kind_of_order_is_decided_in_this_method": true, "net_moment_μB_per_formula_unit": 0.0, "site_moments_μB": {"Ag1": [0.27, -0.27], "Ag2": [0.13, -0.13], "O1": [0.33, -0.33]}, "list_of_orders": [{"order": "the ground state's order (spins opposed in all of the Ag1–Ag1 pairs at 4.51 Å, none at 4.56 Å and half at 5.96 Å)", "energy_meV_per_magnetic_atom": -12.8}, {"order": "spins opposed in none of the Ag1–Ag1 pairs at 4.51 Å, none at 4.56 Å and half at 5.96 Å", "energy_meV_per_magnetic_atom": -0.7}, {"order": "parallel spins", "energy_meV_per_magnetic_atom": 0}]}, "ground_state": {"method": "r²SCAN", "program": "dft", "energy_above_hull_meV_per_atom": 75}, "notes_on_the_results": {"notes": ["By their coarse meshes of k-points, the list's energies can be several meV off.", "The crystal's relaxation moved far from the starting structure.", "Spins are parallel out to 3.45 Å, and opposed in all of the Ag1–Ag1 pairs at 4.44 Å and in none at 4.60 Å. The spins form alternating (001) layers, 4.5 Å apart.", "This is the lowest state found from 19 collinear starts. The list's distances and energies, per magnetic atom, are from rougher runs with fewer k-points, on the structure relaxed from parallel spins. With the two compared states relaxed and with the full k-points, this state lies 17.0 meV per magnetic atom below parallel spins. The list leaves out further states, from +10.9 up. The atoms that count as magnetic here are half of the Ag."]}}